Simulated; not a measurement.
{"formula": "Nd3Ga3Ge2O10S3", "space_group": "P-62c", "property": "relaxed structure and ground state", "method": {"name": "PBEsol", "program": "VASP 6.6.1", "in_general": "The crystal is relaxed with density functional theory in VASP, a plane-wave PAW code, using PBEsol, a GGA functional, with spin. DFT starts from a learned potential's guess (PET-MAD or PET-OMat) where that lies near the starting structure, and from the starting structure too where the guess goes far. A few collinear magnetic orders are tried wherever a moment survives, and the relaxation keeps the starting symmetry unless such an order lowers it. All this is at 0 K, for perfectly ordered crystals, without zero-point energy, spin–orbit coupling, a Hubbard U or long-range dispersion forces. VASP gives the energies, forces and stresses, and our own optimiser moves the atoms and the cell, with the stress corrected for the finite cutoff.", "caveats": ["Holding 4f in the core can leave false steps in formation energy against La and Lu, which keep it in the valence. We haven't measured them in PBEsol. A frozen 4f shell overstates the lanthanides' contraction. In our r²SCAN tests against measured cells, insulators' volumes were typically 2% too large with Pr or Nd and 1 to 2% too small with Dy to Tm, against 0.5% too large with Y, La or Lu.", "The starting structure is from Yan et al., Dalton Transactions, 2025, doi:10.1039/d5dt01100k, with one misprinted coordinate corrected.", "Our PAW files hold the 4f electrons of Nd in the core, as those of a trivalent ion, so its 4f moments and levels are left out unless a method treats that shell by name."]}, "notes": ["Nd is calculated as trivalent, with its 4f electrons held in the core, so their moment and levels are left out.", "Holding 4f in the core can leave false steps in formation energy against La and Lu, which keep it in the valence. We haven't measured them in PBEsol. A frozen 4f shell overstates the lanthanides' contraction. In our r²SCAN tests against measured cells, insulators' volumes were typically 2% too large with Pr or Nd and 1 to 2% too small with Dy to Tm, against 0.5% too large with Y, La or Lu."], "values": {"volume_Å3_per_atom": 15.13, "density_g_per_cm3": 5.45, "formation_energy_eV_per_atom": -2.179, "band_gap_eV": 3.1, "magnetic_order_without_4f_moments": "none"}, "structure": {"cell": {"a": 10.016, "c": 7.316}, "sites": [["Nd", "6h", 0.033, 0.3865, 0.25], ["Ga", "6g", 0.8081, 0, 0], ["Ge", "4f", "1/3", "2/3", 0.004], ["O", "2c", "1/3", "2/3", 0.25], ["O", "6g", 0.1799, 0, 0], ["O", "12i", 0.1577, 0.5018, 0.5386], ["S", "6h", 0.023, 0.6898, 0.25]], "relaxed_in": "PBEsol", "starting_structure": "a measured one, from a paper's table", "before_relaxation": {"space_group": "P-62c", "cell": {"a": 10.068, "c": 7.38}, "sites": [["Nd", "6h", 0.0252, 0.3821, 0.25], ["Ga", "6g", 0.8088, 0, 0], ["Ge", "4f", "1/3", "2/3", 0.0101], ["O", "2c", "1/3", "2/3", 0.25], ["O", "6g", 0.1778, 0, 0], ["O", "12i", 0.1594, 0.5029, 0.5357], ["S", "6h", 0.0183, 0.6896, 0.25]]}}, "notes_on_the_results": {"notes": ["Relaxed Nd₃Ga₃Ge₂O₁₀S₃: space group P-62c, 42 atoms in the primitive cell, 15.13 Å³ per atom, 5.45 g/cm³", "Neighbours: Nd has 7 O at 2.33 to 2.91 Å and 2 S at 3.08 and 3.09 Å [1 more S at 3.90 Å]. Ga has 2 O at 1.87 Å (114° apart) and 2 S at 2.25 Å [GaO₂S₂ tetrahedron, angles 104 to 114°]. Ge has 4 O (3 at 1.74 and 1 at 1.80 Å) [GeO₄, with angles of 100 and 117°]. O1 has 2 Ge at 1.80 Å (180° apart) and 3 Nd at 2.91 Å. O2 has 2 Ga at 1.87 Å (126° apart) and 2 Nd at 2.66 Å. O3 has 1 Ge at 1.74 Å and 2 Nd at 2.33 and 2.43 Å. S has 2 Ga at 2.25 Å (109° apart) and 2 Nd at 3.08 and 3.09 Å. The shortest Ga–Ga distance is 3.33 Å, Nd–Ge 3.42 Å, Nd–Ga 3.57 Å, Ge–Ge 3.60 Å and Nd–Nd 3.70 Å.", "Formation energy: −2.179 eV per atom, from double hcp Nd (space group P6_3/mmc), α-Ga (space group Cmce), Ge (space group Fd-3m), O₂ molecules and orthorhombic S₈ (space group Fddd).", "Magnetism: no moments survive from a start with parallel spins. Nd's 4f moment is left out, since its 4f electrons are held in the core.", "Band gap (PBEsol): 3.10 eV. Whether it is direct is left open, since the calculated cell is nearly 2 copies of a smaller one, whose bands it folds together."]}, "run_times": {"this_calculation": ["The learned potential PET-OMat, first guess at the structure, which DFT may not use (42 atoms): 10 s on 4 vCPUs (Intel Xeon).", "VASP, PBEsol single point, 2 runs (42 atoms): 2.2 min (12 k-points, spin-polarised, light settings) and 6.0 min (36 k-points) on 32 vCPUs (AMD EPYC).", "The learned potential PET-OMat, finite-difference Hessian to precondition DFT's relaxation (42 atoms): 14 s on 4 vCPUs (AMD EPYC).", "VASP, PBEsol relaxation (42 atoms, 12 k-points, 4 steps): 5.0 min on 32 vCPUs (AMD EPYC).", "VASP, PBEsol single point with band energies (42 atoms, 36 k-points, bands at 36 k-points): 11 min on 32 vCPUs (Intel Xeon).", "Together these used 13 vCPU-hours."]}}